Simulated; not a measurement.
{"formula": "La2Ni4GeAs3", "space_group": "P-4m2", "property": "Bader charges", "method": {"name": "r²SCAN, with Bader's analysis of the density", "program": "our DFT code", "known_error": "In our tests on over 100 crystals, our DFT code's and VASP's mean charges of an element differed by 0.01 e in the median, and by about 0.3 e at most, in perchlorates, where our DFT code's match a calculation with all the electrons."}, "notes": ["Sites are numbered by element in the order of the structure's list, and are given only where an element's atoms differ by 0.05 e or more.", "A Bader charge is not an oxidation state: in a salt it's usually smaller, and in an alloy it also counts how the atoms share the space.", "Our own script averages the atoms' charges, and gives any maximum of the density on a bond between two like atoms of a non-metal or metalloid to those atoms.", "Electrons between the atoms, as in an electride, count as an atom's unless the density has a maximum there."], "structure": {"cell": {"a": 4.198, "c": 9.619}, "sites": [["La", "2g", 0, 0.5, 0.2466], ["Ni", "1a", 0, 0, 0], ["Ni", "1b", 0.5, 0.5, 0], ["Ni", "2g", 0, 0.5, 0.6204], ["Ge", "1c", 0.5, 0.5, 0.5], ["As", "1d", 0, 0, 0.5], ["As", "2g", 0, 0.5, 0.8721]], "relaxed_in": "r²SCAN", "starting_structure": "a calculated one from the Alexandria database"}, "values": {"mean_charges_e": {"La": 1.55, "Ni": -0.19, "Ge": -0.18, "As": -0.71}, "charges_of_unlike_sites_e": {"Ni1": -0.1, "Ni2": -0.09, "Ni3": -0.3, "As1": -0.54, "As2": -0.8}, "mean_basin_volumes_Å3": {"La": 20.3, "Ni": 13.4, "Ge": 16.9, "As": 19.5}}, "ground_state": {"method": "r²SCAN", "program": "our DFT code", "energy_above_hull_meV_per_atom": 23, "magnetic_order": "none"}, "run_times": {"this_property": ["Our DFT code, r²SCAN single point with Bader charges (10 atoms, 576 k-points): 54 s on 4 vCPUs (AMD EPYC)."]}}